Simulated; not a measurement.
{"formula": "Hf2TaIr", "space_group": "P4/mmm", "property": "Mössbauer parameters", "of": {"nucleus": "193Ir"}, "method": {"name": "r²SCAN", "program": "dft", "known_error": "These runs use's own PAW data, which differ from the ground state's."}, "notes": ["Spin–orbit coupling is left out, which can move the gradients at and beside Hf, Ta and Ir. In our tests it moved some heavy elements' by next to nothing, and Bi's in Bi₂Se₃ by over half."], "values": {"sites": {"Ir": {"isomer_shift_mm_per_s": 1.3, "quadrupole_splitting_mm_per_s": -2.91, "Vzz_1e21_V_per_m2": -18.9, "asymmetry": 0, "Vzz_axis": "along c"}}}, "structure": {"cell": {"a": 3.267, "c": 6.951}, "sites": [["Hf", "2g", 0, 0, 0.2656], ["Ta", "1c", 0.5, 0.5, 0], ["Ir", "1d", 0.5, 0.5, 0.5]], "relaxed_in": "r²SCAN", "starting_structure": "a calculated one from the Alexandria database"}, "ground_state": {"method": "r²SCAN", "program": "dft", "energy_above_hull_meV_per_atom": 113, "magnetic_order": "none"}, "notes_on_the_results": {"notes": ["The parameters are for atoms at rest. Velocities are for the γ ray of 73 keV. The splitting has the sign of eQVzz, for the ground level's tabulated quadrupole moment Q of +751 mb (Stone, IAEA, INDC(NDS)-0833, 2021).", "By Löwdin's projections in the DFT code, Ir's d orbitals hold 8.00 electrons, and dxy + dx²−y² − (dxz + dyz)/2 − dz² is +0.07, with z along the axis of Vzz. These counts move charge from anions to cations, so they compare only between sites with like neighbours, and to about 0.03 electron. A positive imbalance makes Vzz more positive, but uneven p orbitals, which aren't counted, often outweigh it.", "The isomer shift is against Ir metal, from the density at the nucleus by a straight line that is fitted to the measured shifts of 7 sites. So few sites make the known error itself unsure, and five of them are complex ions, which we calculated in salts of our own choice."]}, "run_times": {"this_property": ["r²SCAN single point with electric field gradients (4 atoms, 13,750 k-points): 4.2 min on 4 vCPUs (Intel Xeon).", "r²SCAN single point with electric field gradients on a coarser k-mesh as a check (4 atoms, 5,184 k-points): 50 s on 4 vCPUs (Intel Xeon).", "r²SCAN single point (4 atoms, 2,800 k-points): 30 s on 4 vCPUs (Intel Xeon).", "Together these used 22 vCPU-minutes."]}}